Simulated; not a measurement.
{"formula": "MgMnPt6", "space_group": "P4/mmm", "property": "optical response and colour of a metal", "method": {"name": "r²SCAN", "program": "dft", "known_error": "In our tests on 21 metals, its reflectance near 633 nm missed the measured one by 4 percentage points in the median, but by 19 to 28 in copper, TiN and AuAl₂, and in an earlier test by 38 in VN."}, "notes": ["The spectrum is that of independent particles, without local fields or spin–orbit coupling. The free electrons' damping isn't calculated, but taken as 0.1 eV. The transitions between bands are smeared by 0.1 eV, and their lifetimes, which would smooth peaks and dips, are left out.", "A reflectance is a flat surface's at normal incidence, and the colour is that of its mirror reflection in daylight. They and ε are means over polarisations. The film is free-standing and has that mean ε, and the sunlight is AM1.5G. The sphere is far smaller than the wavelength, and a value for a range is a mean over photon energy. The dip is the lowest clear local minimum from 390 to 750 nm, and its place is only rough.", "These are the figures of the magnetic order that is given, and can change much with that order. The plasma energy and colour can be far off if the moments are false.", "The lowest plasmon is taken as the first energy at which ε₁ rises through zero with an ε₂ under 2, or under 5 if that zero is sharp. The strongest peak of energy loss can lie far higher. Over 8 eV ε₁ often grazes zero, so the plasmon can be many eV wide, and another zero could have counted. Its energy hasn't been tested against measurement.", "The remaining notes are on the crystal's structure and ground state.", "r²SCAN can give a metal moments that are too large, or that the real one lacks, and can choose the wrong order."], "structure": {"cell": {"a": 3.916, "c": 7.847}, "sites": [["Mg", "1a", 0, 0, 0], ["Mn", "1b", 0, 0, 0.5], ["Pt", "1c", 0.5, 0.5, 0], ["Pt", "1d", 0.5, 0.5, 0.5], ["Pt", "4i", 0, 0.5, 0.2521]], "relaxed_in": "r²SCAN", "starting_structure": "a calculated one from the Alexandria database"}, "values": {"unscreened_plasma_energy_of_free_electrons_eV": 5.83, "least_unscreened_plasma_energy_over_polarisations_eV": 5.71, "polarisation_of_plasmon_and_onset": "none, as they are those of the mean ε", "lowest_plasmon_eV": 21.35, "interband_onset_eV": null, "reflectance_percent": {"450 nm": 70, "550 nm": 58, "633 nm": 61, "650 nm": 62}, "permittivity_at_633_nm": {"ε1": -5.7, "ε2": 24}, "dip_in_reflectance": {"wavelength_nm": 550, "reflectance_percent": 58}, "interband_ε2": {"0.5 eV": 54, "0.75 eV": 58, "1 eV": 44, "1.25 eV": 33, "1.5 eV": 28, "2 eV": 23, "3 eV": 13, "5 eV": 4.8}, "plasmonic_quality_−ε1/ε2_at_633_nm": 0.23, "colour_CIELAB": {"L*": 82, "a*": 4, "b*": -8, "C*": 9}, "sunlight_absorbed_by_an_opaque_piece_percent": 32, "daylight_through_a_10_nm_film_percent": 17, "width_of_hyperbolic_range_eV": 0.0, "absorption_of_a_small_sphere_in_water_um2_per_um3": {"400 to 700 nm": 11, "700 to 1350 nm": 4.0}, "mean_interband_ε2_from_800_to_2500_nm": 43}, "ground_state": {"method": "r²SCAN", "program": "dft", "energy_above_hull_meV_per_atom": 0, "magnetic_order": "ferromagnetic"}, "notes_on_the_results": {"notes": ["The free electrons' plasma energy is 5.83 eV (5.9 across c and 5.7 along c). The mean ε₁ first rises through zero at 7.42 eV, but with an ε₂ of 3.9 that is too damped to count as a plasmon. With such a loss a zero counts only if its width is under a fifth of its energy, and this one's width is 6.87 eV. The lowest zero that is sharp, or has little loss, is the plasmon at 21.35 eV.", "Up to 8 eV, the mean ε₂ of the transitions between bands has a local peak of 30 at 2.5 eV. It is already over 1 at 0.3 eV, the lowest energy that is looked at, so no onset is given. A clear window, in which it stays under 1 just above the plasmon, is looked for only where the plasmon lies under 5 eV.", "Between 0.5 and 5 eV, a small sphere of it in water absorbs with its most prominent peak at 2.20 eV, where its cross-section for each volume is 10 μm² per μm³ and ε is −2.9 + 23i for the polarisation that absorbs most. By 5 eV that cross-section has risen further, to 111. The sphere's plasmon needs ε₁ near −3.5 and a small ε₂."]}, "run_times": {"this_property": ["r²SCAN single point with independent-particle optics (8 atoms, 784 k-points, 196-point k-mesh for the optics, 144 bands, k·p interpolation between the k-points, spin-polarised): 2.1 min on 4 vCPUs (AMD EPYC)."]}}